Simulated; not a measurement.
{"formula": "KNa4Pd3F12", "space_group": "Im-3", "property": "band gap", "method": {"name": "HSE06, without phonons or spin–orbit coupling", "program": "dft", "known_error": "In our tests HSE06 and r²SCAN disagreed on which magnets are half-metals, as on Co₂MnSi and Co₂FeSi, and we have no test of one spin's gap against measurement."}, "notes": ["HSE06 exaggerates a metal's splitting of the spins, and can make a half-metal of one that really has no such gap, or no moments.", "The calculation keeps the crystal's symmetry, so it could miss a gap that needs orbitals or charges to order, or atoms to pair.", "Spin–orbit coupling, which is left out, can open a gap in a partly filled 4d or 5d shell.", "The remaining notes are on the crystal's structure and ground state.", "Without a U, r²SCAN can turn an insulating oxide or halide with moments into a metal.", "r²SCAN can give a metal moments that are too large, or that the real one lacks, and can choose the wrong order."], "caution": "The crystal's structure or ground state is in some doubt; see the notes after the results.", "structure": {"cell": {"a": 8.177}, "sites": [["K", "2a", 0, 0, 0], ["Na", "8c", 0.25, 0.25, 0.25], ["Pd", "6b", 0, 0.5, 0.5], ["F", "24g", 0, 0.1636, 0.3241]], "relaxed_in": "r²SCAN", "starting_structure": "a calculated one from the Alexandria database"}, "values": {"band_gap_eV": 0.0, "gap_of_one_spin_eV": 4.45, "sizes_of_the_largest_moments_within_atomic_spheres_μB": {"Pd": 0.21}}, "ground_state": {"method": "r²SCAN", "program": "dft", "energy_above_hull_meV_per_atom": 18, "band_gap_eV": 0.0, "magnetic_order": "ferromagnetic", "kind_of_order_is_decided_in_this_method": false}, "notes_on_the_results": {"notes": ["It is a half-metal in HSE06: the majority spin has a gap of 4.45 eV, with the Fermi level about 1.1 eV above the gap's lower edge.", "In r²SCAN it is a half-metal too.", "The remaining notes are on the crystal's structure and ground state.", "The magnetic order is undecided, since the lowest states are too close to rank with confidence.", "The ground state's Fermi level lies less than 0.1 eV above a gap of about 0.3 eV, with 2 electrons between them for every 20 atoms, and about 0.1 eV below a gap of about 2.0 eV, with 1 hole between them for every 20 atoms. A functional without exact exchange, or a high symmetry, can spread out a carrier that the real crystal traps."]}, "run_times": {"this_property": ["HSE06 single point with band energies (20 atoms, 4×4×4 k-mesh, bands at 3 k-points, spin-polarised): 87 s on 16 vCPUs (Intel Xeon).", "PBEsol+U single point (20 atoms, 2×2×2 k-mesh, spin-polarised): 8 s on 4 vCPUs (Intel Xeon).", "HSE06 single point (20 atoms, 4×4×4 k-mesh, spin-polarised): 63 s on 16 vCPUs (Intel Xeon).", "Together these used 41 vCPU-minutes."]}}